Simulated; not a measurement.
{"formula": "Nb2PtAu", "space_group": "P4/mmm", "property": "relaxed structure and formation energy", "method": {"name": "r²SCAN", "program": "our DFT code", "known_error": "On alloys and other crystals with few anions or none in our tests, it missed measured formation enthalpies by 0.05 eV per atom and volumes by 1.5% on average. Its competing phases and elements may have used any of our builds. Put on one zero, their energies agreed within 0.13 meV per atom in nine of ten, but about one magnetic run in fifty ended in another state."}, "notes": ["A learned potential took the relaxation's first steps, and DFT finished it. No distortion of lower symmetry was looked for, except any that an order of spins or orbitals brings, so the crystal may be unstable against one.", "The values with spin–orbit coupling rest on a further run, with no atom moved. All the others leave it out. In our tests on six compounds, our DFT code and VASP differed by 0.01 eV per atom on average in the coupling's effect on the formation energy.", "The hull is built from a list of measured and predicted phases of these elements, in the same method. Most of those were relaxed by a learned potential and then loosely by DFT, which in a few left the potential's cell as it was.", "In our tests the cohesive energies of 22 transition metals missed by 0.4 eV per atom on average, and a compound carries its elements' errors in proportion.", "The states at the Fermi level are averaged over about 0.1 eV.", "The formation energy is relative to bcc Nb, fcc Pt and fcc Au.", "Our list of phases has no other structure of this formula, so none was compared."], "values": {"formation_energy_eV_per_atom": -0.396, "energy_above_hull_meV_per_atom": 51, "cohesive_energy_eV_per_atom": 5.89, "band_gap_eV": 0.0, "states_at_fermi_level_per_eV_per_atom": 0.65, "unenhanced_sommerfeld_coefficient_mJ_per_K2_per_mol_of_atoms": 1.54, "density_g_per_cm3": 14.36, "volume_Å3_per_atom": 16.71, "magnetic_order": "none", "formation_energy_with_spin_orbit_eV_per_atom": -0.417, "band_gap_with_spin_orbit_eV": 0.0, "states_at_fermi_level_with_spin_orbit_per_eV_per_atom": 0.65, "dimensions_of_bonding": 3, "is_polar": false, "nearest_neighbours_Å": {"Nb–Nb": 2.83, "Pt–Au": 2.83}, "neighbours": {"Nb": "4 Nb at 2.83 Å, 4 Pt at 2.89 Å and 4 Au at 2.89 Å [cuboctahedron]", "Pt": "4 Au at 2.83 Å and 8 Nb at 2.89 Å [cuboctahedron]", "Au": "4 Pt at 2.83 Å and 8 Nb at 2.89 Å [cuboctahedron]"}, "shortest_distances_of_other_pairs_Å": {"Pt–Pt": 4.0, "Au–Au": 4.0}, "lowest_mixture_of_other_formulas": [{"formula": "NbPt", "space_group": "P4/mmm", "share_of_atoms": 0.5, "formation_energy_eV_per_atom": -0.71, "structure_is_by_analogy": true}, {"formula": "Nb3Au2", "space_group": "I4/mmm", "share_of_atoms": 0.312, "formation_energy_eV_per_atom": -0.193, "structure_is_from": "the Materials Project"}, {"formula": "NbAu2", "space_group": "P6/mmm", "share_of_atoms": 0.188, "formation_energy_eV_per_atom": -0.168, "structure_is_from": "the Materials Project"}], "energy_above_that_mixture_meV_per_atom": 51}, "structure": {"cell": {"a": 3.999, "c": 4.18}, "sites": [["Nb", "2e", 0, 0.5, 0.5], ["Pt", "1a", 0, 0, 0], ["Au", "1c", 0.5, 0.5, 0]], "relaxed_in": "r²SCAN", "before_relaxation": {"source": "a calculated one from the Alexandria database", "space_group": "P4/mmm", "cell": {"a": 4.034, "c": 4.196}, "sites": [["Nb", "2e", 0, 0.5, 0.5], ["Pt", "1a", 0, 0, 0], ["Au", "1c", 0.5, 0.5, 0]]}}, "notes_on_the_results": {"notes": ["No lower state came from starting with parallel or opposed spins."]}, "run_times": {"relaxation_and_ground_state": ["The learned potential PET-MAD, first guess at the structure, which DFT may not use (4 atoms): 8 s on 4 vCPUs (AMD EPYC).", "Our DFT code, r²SCAN single point, 9 runs: from 6 s (4 atoms, 432 k-points, light settings) to 22 s (8 atoms, 216 k-points, spin-polarised, light settings) on 4 vCPUs (Intel Xeon), summing to 2.0 min.", "Our DFT code, r²SCAN relaxation (4 atoms, 588 k-points, 5 steps): 15 s on 4 vCPUs (Intel Xeon).", "Our DFT code, r²SCAN relaxation (4 atoms, 3,136 k-points, 6 steps): 12 s on 16 vCPUs (Intel Xeon).", "Our DFT code, r²SCAN single point with band energies (4 atoms, 640 k-points, bands at 298 k-points): 15 s on 4 vCPUs (Intel Xeon).", "Our DFT code, r²SCAN single point with density of states (4 atoms, 2,000 k-points): 20 s on 4 vCPUs (Intel Xeon).", "Our DFT code, r²SCAN+SOC single point with density of states (4 atoms, 2,000 k-points): 22 s on 16 vCPUs (Intel Xeon).", "Together these used 21 vCPU-minutes."]}}